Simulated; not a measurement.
{"formula": "Sc3Sn", "space_group": "Pmmn", "property": "Bader charges", "method": {"name": "r²SCAN, with Bader's analysis of an all-electron density by linearised augmented plane waves (LAPW), on the structure that was relaxed by PAW", "program": "The DFT code, after a first analysis in the DFT code", "known_error": "LAPW is used since a first analysis by PAW showed a very flat density between the atoms. There a small change of the density can create, remove or multiply the electrons outside the atoms, and the DFT code warns that even a small error or strain can change an atom's charge by over 1 e. We give no figure for LAPW's own error, and these values are for one functional, one volume and one k-mesh, and for its default basis. A larger basis can still change or remove a faint maximum."}, "notes": ["Sites are numbered by element in the order of the structure's list, and are given only where an element's atoms differ by 0.05 e or more.", "A Bader charge is not an oxidation state: in a salt it's usually smaller, and in an alloy it also counts how the atoms share the space.", "Our own script averages the atoms' charges, and gives any maximum of the density on a bond between two like atoms of a non-metal or metalloid to those atoms.", "Electrons between the atoms, as in an electride, count as an atom's unless the density has a maximum there.", "The values leave out spin–orbit coupling.", "The remaining notes are on the crystal's structure and ground state.", "r²SCAN can give a metal moments that are too large, or that the real one lacks, and can choose the wrong order."], "caution": "The crystal's structure or ground state is in some doubt; see the notes after the results.", "values": {"mean_charges_e": {"Sc": 0.79, "Sn": -2.32}, "charges_of_unlike_sites_e": {"Sc1": 0.43, "Sc2": 0.96}, "mean_basin_volumes_Å3": {"Sc": 17.2, "Sn": 39.2}, "electrons_outside_the_atoms_per_formula_unit": 0.03}, "structure": {"origin_choice": 2, "cell": {"a": 5.163, "b": 6.147, "c": 5.74}, "sites": [["Sc", "2a", 0.25, 0.25, 0.134], ["Sc", "4e", 0.25, 0.0038, 0.6458], ["Sn", "2b", 0.25, 0.75, 0.1608]], "relaxed_in": "r²SCAN", "starting_structure": "a calculated one from the Open Quantum Materials Database"}, "ground_state": {"method": "r²SCAN", "program": "dft", "energy_above_hull_meV_per_atom": 23, "magnetic_order": "antiferromagnetic"}, "notes_on_the_results": {"notes": ["The density has maxima away from the nuclei, whose 0.03 electrons per formula unit belong to no atom.", "Those maxima are faint: on the way to a nearby nucleus the density falls by at most 0.056%. The charges of a formula unit's atoms add up to the electrons outside the atoms, and so depend on them too.", "No other run in this record confirms LAPW's figures.", "The LAPW run was spin-polarised, and its cell of 16 atoms ended with an absolute magnetisation of 7.01 μB, for the first analysis's 6.95.", "The remaining notes are on the crystal's structure and ground state.", "The crystal lies 23 meV per atom above another structure of this formula, one from the Materials Project in space group P6_3/mmc."]}, "run_times": {"this_property": ["r²SCAN single point with Bader charges (16 atoms, 252 k-points, spin-polarised): 62 s on 16 vCPUs (AMD EPYC).", "r²SCAN all-electron LAPW single point with Bader charges (16 atoms, 252 k-points, spin-polarised): 12 min on 4 vCPUs (Intel Xeon).", "Together these used 65 vCPU-minutes."]}}